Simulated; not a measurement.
{"formula": "W3Fe", "space_group": "Cmmm", "property": "magnetocrystalline anisotropy and orbital moments", "method": {"name": "r²SCAN with spin–orbit coupling, in the projected form, by second variation, summed by tetrahedra", "program": "dft", "known_error": "On 20 ferromagnetic metals in our tests, given their measured structures and orders, it had the measured easy direction for 16 and the anisotropy constant within a factor of two for 10, but another order can reverse its sign. r²SCAN has no unique form for spins that can tilt. On 60 random magnets with small cells, in the DFT code but with smearing, older PAW data and coarser k-meshes, the spin–orbit part in its multicollinear form, which we trust less, differed from the projected form's by a median of 21%, and had the other sign for 6. In the projected form, second variation came within 10% of self-consistent runs for 56 of the 58 of those that had both."}, "notes": ["With so heavy an element, second variation can be a third off a self-consistent result.", "The anisotropy is for 0 K, and includes the dipolar energy. We haven't tested the orbital moments against measurements.", "An element's sites are numbered as they come in the structure.", "The remaining notes are on the crystal's structure and ground state.", "r²SCAN puts the magnetic metals Cr, Fe and Co too low in energy beside many of their compounds, so one that has been made can seem unstable, most of all where that element is among its competing phases.", "r²SCAN can give a metal moments that are too large, or that the real one lacks, and can choose the wrong order."], "values": {"anisotropy_constant_MJ_per_m3": 0.55, "anisotropy_energy_meV_per_magnetic_atom": 0.21, "easy_axis": "a", "hard_axis": "b", "direction_is_clear_of_the_k_point_error": true, "orbital_moments_μB": {"spins along a": {"W2": 0.007, "Fe": 0.133}, "spins along c": {"W2": 0.009, "Fe": 0.092}}}, "structure": {"cell": {"a": 3.154, "b": 4.376, "c": 8.667}, "sites": [["W", "2a", 0, 0, 0], ["W", "4l", 0, 0.5, 0.2606], ["Fe", "2d", 0, 0, 0.5]], "relaxed_in": "r²SCAN", "starting_structure": "a calculated one from the Alexandria database"}, "ground_state": {"method": "r²SCAN", "program": "dft", "energy_above_hull_meV_per_atom": 110, "magnetic_order": "antiferromagnetic"}, "notes_on_the_results": {"notes": ["In the calculated order, spins are parallel out to 8.18 Å, and opposed in all of the Fe–Fe pairs at 8.67 Å and in none at 8.75 Å. The real crystal's pattern can be another.", "Spin–orbit coupling is added to the collinear state by second variation. In r²SCAN the spin moments within atomic spheres are W2 ±0.06, Fe ±2.65 μB.", "The easiest direction is a. Spins along c cost 0.207 meV per magnetic atom more, and along b, the hardest, 0.738. The barrier between the first two is K = 0.55 MJ/m³, to within about 0.15 from the k-points and how they are summed.", "In meV per magnetic atom, the energy along c less that along a is made of +0.124 from spin–orbit coupling in second variation with smearing, −0.035 from removing the smearing and +0.119 from the dipolar fields between the atoms (without a sample's shape). Half the change in each element's spin–orbit energy is W +0.170, Fe +0.096. That splits what two elements cause together equally between them, and would add up to the first part if second order were exact. Here the shares add up to +0.267, which is far from it, so they are at best a rough guide to which element causes the anisotropy.", "Orbital moments are means over a site's atoms, projected on orthogonalised (Löwdin) atomic orbitals, in second variation, and positive where parallel to the atom's spin.", "The dipolar part is summed over the spin density of the run without spin–orbit coupling. It leaves out each atom's field on itself, taking an atom to be all the points that lie nearest to it. With touching spheres as the atoms, it would be +0.117 meV per magnetic atom, in place of +0.119.", "In its projected form, r²SCAN sees the spin density only along the direction that is being tested, so a tilt of the spins away from that direction has no exchange field.", "The finest k-mesh has 10,584 points. The directions' energies are summed on it by tetrahedra, which have no smearing but converge more slowly with the k-mesh. The density, the spin and orbital moments and the elements' shares have a Gaussian smearing of 0.1 eV. The PAW data and the cutoff, of 561 eV, are the defaults of the DFT code."]}, "run_times": {"this_property": ["r²SCAN single point (8 atoms, 392 k-points, spin-polarised): 28 s on 4 vCPUs (Intel Xeon).", "NumPy and SciPy, dipolar sum over the spin density: 4 s on 4 vCPUs (Intel Xeon).", "r²SCAN single point with force-theorem magnetic anisotropy, continued from the converged state, 2 runs (8 atoms, 392 k-points, spin-polarised): 5.2 min (3,136-point k-mesh for the non-self-consistent bands) and 12 min (10,584-point k-mesh for the non-self-consistent bands) on 4 vCPUs (Intel Xeon).", "Together these used 72 vCPU-minutes."]}}